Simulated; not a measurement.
{"formula": "C6H8NNaO5", "space_group": "Ima2", "property": "band gap", "method": {"name": "HSE06, without phonons or spin–orbit coupling, but for the values that name the coupling", "program": "dft", "known_error": "In our tests on 150 semiconductors to which it gave 1 to 4 eV, HSE06 missed the measured gap by 0.3 eV on average, and was up to about 1 eV too narrow in ionic ones."}, "notes": ["HSE06's band edges were sought on its k-mesh, at points where the ground state's bands lie at or near their edges, and where its own levels pointed to a narrower gap. So a place that symmetry doesn't fix is usually taken from those bands, and is only rough.", "Coordinates of k are in the reciprocal axes of the conventional cell."], "structure": {"cell": {"a": 6.689, "b": 19.485, "c": 6.42}, "sites": [["Na", "4b", 0.25, 0.2315, 0.0013], ["C", "4b", 0.25, 0.0059, 0.4549], ["C", "4b", 0.25, 0.0282, 0.6621], ["C", "4b", 0.25, 0.5188, 0.3272], ["C", "4b", 0.25, 0.5632, 0.9137], ["C", "4b", 0.25, 0.5879, 0.2858], ["C", "4b", 0.25, 0.6123, 0.0773], ["O", "4b", 0.25, 0.1179, 0.8919], ["O", "4b", 0.25, 0.1412, 0.5608], ["O", "4b", 0.25, 0.6777, 0.0378], ["O", "8c", 0.0035, 0.2362, 0.2553], ["N", "4b", 0.25, 0.0994, 0.7068], ["H", "4b", 0.25, 0.0438, 0.3315], ["H", "4b", 0.25, 0.4995, 0.4851], ["H", "4b", 0.25, 0.5821, 0.7548], ["H", "4b", 0.25, 0.6254, 0.4107], ["H", "8c", 0.0831, 0.708, 0.8434], ["H", "8c", 0.0866, 0.7303, 0.1911]], "relaxed_in": "r²SCAN+rVV10", "starting_structure": "a measured one from the Crystallography Open Database"}, "values": {"band_gap_eV": 2.78, "gap_type": "indirect", "valence_top_at": "near k = (0, 0, 0.39)", "conduction_bottom_at": "zone-boundary point k = (0, 1, 0)", "least_direct_gap_eV": 2.84, "least_direct_gap_at": "zone-boundary point k = (0, 1, 0)", "band_gap_with_spin_orbit_eV": 2.78}, "ground_state": {"method": "r²SCAN+rVV10", "program": "dft", "energy_above_hull_meV_per_atom": 293, "band_gap_eV": 2.09, "magnetic_order": "none"}, "notes_on_the_results": {"notes": ["Spin–orbit coupling doesn't change the gap in r²SCAN on this structure, and so is taken not to change HSE06's."]}, "run_times": {"this_property": ["HSE06 single point with band energies (42 atoms, 32 k-points, bands at 4 k-points): 68 s on 16 vCPUs (AMD EPYC).", "r²SCAN single point (42 atoms, 24 k-points): 16 s on 4 vCPUs (AMD EPYC).", "r²SCAN single point (42 atoms, 120 k-points): 16 s on 16 vCPUs (AMD EPYC).", "r²SCAN single point with band energies, 2 runs (42 atoms, 24 k-points): 11 s (bands at 12 k-points) and 15 s (bands at 44 k-points) on 16 vCPUs (AMD EPYC).", "r²SCAN+SOC single point with band energies (42 atoms, 24 k-points, with a search for the band edges over many further k-points): 1.8 min on 16 vCPUs (AMD EPYC).", "Together these used 59 vCPU-minutes.", "Of these, the runs added for a study of the band edges with spin–orbit coupling (methods run: r²SCAN, r²SCAN+SOC) used 41 vCPU-minutes.", "A calculation may also rest on runs that weren't added for it."]}}